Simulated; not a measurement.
{"formula": "CoCrN2", "space_group": "I-42d", "property": "magnetic moments under pressure", "method": {"name": "r²SCAN, from cells of slightly less and more volume with the shape and atoms relaxed, at 0 K", "program": "dft", "known_error": "In our tests of r²SCAN on three strongly magnetic metals, the net moment's fall with pressure was within 12% of the measured one in two of them, but three times too small in YFe₂, and in 29 crystals whose d ln m/d ln V was 1 or more, another meta-GGA found no magnetic order in half, and typically differed by a factor of two in the rest."}, "notes": ["The remaining notes are on the crystal's structure and ground state.", "r²SCAN can give a metal moments that are too large, or that the real one lacks, and can choose the wrong order.", "r²SCAN puts the magnetic metals Cr, Fe and Co too low in energy beside many of their compounds, so this crystal's energy above the hull may be too high."], "caution": "The crystal's structure or ground state is in some doubt; see the notes after the results.", "structure": {"cell": {"a": 4.368, "c": 8.703}, "sites": [["Co", "4a", 0, 0, 0], ["Cr", "4b", 0, 0, 0.5], ["N", "8d", 0.2703, 0.25, 0.125]], "relaxed_in": "r²SCAN", "starting_structure": "a calculated one from the Alexandria database"}, "values": {"log_moment_slope_with_log_volume": 1.13, "hydrostatic_bulk_modulus_GPa": 193}, "ground_state": {"method": "r²SCAN", "program": "dft", "energy_above_hull_meV_per_atom": 78, "magnetic_order": "ferrimagnetic"}, "notes_on_the_results": {"notes": ["With 2% less and more volume (steps of 0.02 in ln V), and the shape and atoms relaxed, in the same magnetic order, the pressure changes by +4.02 and −3.71 GPa, which is a bulk modulus of 193 GPa. Each 1% of volume changes a by 0.36% and c by 0.28%.", "The integral of the spin density's size, which is 1.15 μB per atom, changes by −2.35% when squeezed and by +2.17% when stretched, so d ln m/d ln V is 1.13. The net moment changes by −0.009 and +0.006 μB per formula unit.", "The remaining notes are on the crystal's structure and ground state.", "The ground state's bands, in r²SCAN, touch or overlap only slightly, and that functional can close a real gap."]}, "run_times": {"this_property": ["r²SCAN relaxation in a fixed cell, 5 runs (8 atoms, 1,024 k-points, spin-polarised): from 9 s (1 step) to 58 s (3 steps) on 16 vCPUs, summing to 1.9 min."]}}